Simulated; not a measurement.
{"material": "amorphous SiO₂/largely crystalline HfO₂ with an oxide layer of 50% Hg and 50% Lu", "family": "dipole layers between amorphous silica and largely crystalline hafnia", "design": {"dopant": "Lu", "codopant": "Hg", "share": 50}, "added_cations_1e14_per_cm2": {"Hg": 3.63, "Lu": 3.63}, "method": "Learned potentials made this structure. NEP89 quenched the two films, and PET-MAD relaxed them, and then, with every mass set to 25 u, melted the middle of the stack at 5000 K, held it at 3200 K for 4.5 ps, cooled it to 1400 K in 9 ps and then to 100 K, and relaxed it. r²SCAN at 500 eV (PAW, Γ point, dipole correction) then relaxed it for up to 12 steps, towards 0.12 eV/Å. Atoms tagged 0 stayed where the potentials put them, and those tagged 2 moved as one body. The undoped stacks' and crystalline oxides' values were calculated beforehand in the DFT code, with the same PAW files. A threshold shift is the vacuum step of a blank, which is the same stack with a layer of HfO₂, less this stack's.", "check_against_measurements": "This method missed its check: for six elements, differences between mean shifts were 0.32 V off, where 0.25 was allowed and predicting no change gives 0.44. That supports a large change's direction, and not its size. The other quantities are unchecked. No measured shift was compared for Hg. No measured shift was compared for Lu.", "limits": "There is no silicon channel, gate metal or fixed charge, and the layer was put at the interface by hand. The potentials have no explicit long-range electrostatics. PET-MAD's energies favour large dipoles more than r²SCAN's do, so it probably exaggerates differences between layers. The slab's free faces can set its gap. The melt's height is fixed by an assumed volume for each oxide, which the added thickness mostly repeats.", "note": "This is one small glass. Its step scatters from glass to glass by 0.6 to 1.2 V, depending on the layer, so only the mean of many is a prediction. A state's shares are as the DFT code divides it among the atoms, and another division would give other shares.", "zero_of_the_shifts": "The blank only adds HfO₂ to HfO₂, which should shift nothing, yet its vacuum step lies 0.26 ± 0.05 V from that of the stack with no layer, for an unknown cause. So the zero of these shifts is unsure by about that much, and those from the blank were mostly more negative than the measured ones.", "r2SCAN": {"vacuum_step_hafnia_less_silica_eV": -0.395, "slab_gap_eV": 1.617, "highest_filled_state_shares": {"O": 0.96, "Si": 0.0, "Hf": 0.04, "Lu": 0.0, "Hg": 0.0}, "lowest_empty_state_shares": {"O": 0.33, "Si": 0.01, "Hf": 0.03, "Lu": 0.01, "Hg": 0.63}, "threshold_shift_V": -0.521, "largest_force_left_eV_per_angstrom": 0.59, "dopants": {"Hg": {"effective_coordination_number": 2.31, "oxygen_bond_angstrom": 2.225, "share_of_its_oxygens_on_Si": 0.3, "share_of_its_oxygens_on_Hf": 0.9}, "Lu": {"effective_coordination_number": 5.56, "oxygen_bond_angstrom": 2.245, "share_of_its_oxygens_on_Si": 0.26, "share_of_its_oxygens_on_Hf": 0.91}}, "Si_O_Si_bridges": 42, "oxygens_on_one_Si": 12, "O_O_bonds": 1}, "structure_from_the_learned_potentials": {"cell_angstrom": [10.5, 10.5, 30.0], "elements": "O O O O O O O O O O Si O O Si O Si O Si Si Si O O Si O Si Si O O O O O O O O O Si Si Si Si O O O O Si Si Si Si O O O O O O Si O Si Si Si O Si Si O O O Si O O O O O O O O O Hf O O Hf O O O O Hf Hf O Hf Hf O O O O O O O Hf Hf Hf O O O Hf O O O O Hf O O O O O Hf Hf O O O O Hf O O O Hf Hf O O Hf Hf O O O Hf O Hf O O Hf Hf O Hf O Hf O O O Lu Lu Hg O O O Hg O O Hg O Lu Lu Hg O O O O", "tags": "111111010110011001101100110001111110100000001100101011010100010101000000212212122222111121121111122112211112221212222211212122112222211111212211111111111111111111", "positions_angstrom": [[2.349, 4.994, 12.451], [3.366, 7.083, 13.656], [10.159, 9.599, 11.379], [1.55, 0.433, 10.129], [9.951, 4.523, 11.428], [2.227, 4.745, 16.154], [4.453, 9.65, 7.209], [8.584, 0.208, 14.357], [8.537, 1.467, 6.761], [9.252, 6.973, 11.195], [2.711, 6.547, 12.281], [7.376, 3.233, 5.448], [0.946, 4.693, 7.45], [4.742, 3.605, 14.981], [5.675, 0.093, 11.012], [6.876, 3.673, 9.371], [5.668, 2.308, 6.973], [6.04, 9.279, 11.892], [1.467, 1.975, 10.639], [7.638, 4.477, 6.489], [7.565, 4.758, 10.392], [6.964, 2.123, 9.876], [7.037, 1.801, 6.233], [3.736, 7.984, 9.268], [10.002, 3.179, 12.377], [0.056, 10.289, 9.956], [4.227, 7.091, 6.862], [0.634, 2.072, 7.041], [2.06, 8.692, 7.343], [1.349, 7.448, 11.86], [6.113, 3.001, 14.406], [3.927, 6.425, 11.156], [7.598, 9.372, 12.303], [10.49, 2.005, 11.333], [4.705, 5.23, 15.007], [10.15, 5.696, 7.473], [10.3, 8.029, 11.867], [1.544, 3.213, 7.779], [5.978, 0.838, 9.62], [6.539, 0.26, 5.856], [0.088, 8.867, 9.175], [5.784, 6.479, 8.838], [7.687, 3.846, 7.987], [4.573, 2.698, 8.099], [4.777, 7.719, 17.642], [4.87, 7.151, 10.052], [0.469, 8.68, 7.593], [9.09, 5.178, 6.348], [5.951, 8.001, 10.883], [5.279, 3.87, 9.013], [4.242, 9.202, 18.078], [10.352, 9.984, 6.817], [2.577, 2.442, 11.708], [8.31, 9.276, 13.748], [9.738, 0.863, 8.948], [2.326, 3.474, 12.966], [5.798, 6.813, 7.231], [9.051, 5.494, 10.507], [4.536, 1.378, 9.055], [9.944, 0.983, 7.347], [3.575, 8.362, 7.679], [7.631, 8.303, 14.842], [6.461, 5.6, 6.402], [5.921, 0.534, 15.721], [6.073, 9.755, 7.072], [5.208, 8.976, 13.226], [9.519, 5.755, 8.967], [6.605, 8.215, 6.92], [3.15, 3.108, 7.438], [6.627, 10.364, 8.488], [1.504, 2.949, 9.367], [10.481, 7.232, 7.076], [4.572, 1.419, 22.735], [0.773, 3.279, 13.414], [1.07, 8.14, 24.125], [1.068, 9.394, 22.541], [7.606, 2.59, 16.803], [6.319, 5.555, 23.024], [1.479, 10.074, 18.785], [1.072, 6.668, 22.737], [6.318, 4.18, 24.494], [8.066, 9.396, 22.542], [9.82, 5.557, 23.024], [4.572, 2.888, 24.126], [0.673, 4.523, 18.432], [0.933, 4.41, 20.477], [7.905, 2.063, 14.758], [9.736, 5.512, 20.888], [8.07, 6.671, 22.734], [3.587, 6.577, 18.006], [3.612, 8.021, 20.227], [1.073, 4.142, 22.545], [6.804, 2.713, 20.159], [6.165, 0.137, 20.924], [2.12, 8.228, 18.725], [0.722, 1.187, 19.621], [4.488, 9.912, 20.105], [2.822, 1.74, 24.552], [2.82, 4.181, 24.503], [1.969, 7.965, 16.743], [8.044, 4.261, 20.43], [9.815, 1.742, 24.552], [2.822, 6.992, 24.552], [6.347, 5.487, 20.882], [4.408, 4.236, 19.204], [9.281, 6.646, 15.032], [9.537, 1.43, 18.481], [6.319, 9.432, 24.5], [8.07, 1.424, 22.726], [4.57, 6.67, 22.733], [9.774, 2.312, 15.52], [9.818, 0.306, 23.025], [4.586, 6.073, 19.977], [6.319, 6.989, 24.551], [9.82, 6.992, 24.55], [4.576, 9.395, 22.54], [4.567, 4.143, 22.543], [2.82, 0.306, 23.024], [2.107, 2.778, 19.96], [1.248, 2.174, 17.436], [1.069, 1.418, 22.741], [9.842, 6.066, 18.123], [4.572, 8.14, 24.124], [9.943, 0.322, 20.898], [2.82, 9.433, 24.493], [8.07, 2.89, 24.121], [5.925, 1.592, 17.356], [7.051, 0.134, 18.349], [8.07, 4.148, 22.539], [6.324, 1.739, 24.549], [8.069, 8.14, 24.125], [9.818, 4.183, 24.496], [6.322, 0.303, 23.024], [3.077, 0.501, 20.912], [4.841, 7.682, 16.017], [9.69, 3.076, 17.275], [2.79, 6.452, 15.63], [7.743, 5.874, 14.162], [1.07, 2.891, 24.129], [9.824, 3.011, 20.456], [2.821, 5.553, 23.029], [9.815, 9.433, 24.497], [4.595, 1.289, 18.876], [2.736, 5.442, 20.882], [2.805, 3.655, 17.804], [5.88, 6.959, 14.287], [8.038, 9.172, 17.434], [3.434, 3.091, 14.066], [9.149, 7.571, 16.883], [8.623, 2.876, 13.076], [1.62, 0.935, 15.822], [0.564, 7.177, 19.201], [9.691, 8.315, 13.414], [4.112, 10.217, 14.941], [4.481, 2.941, 16.484], [4.439, 2.579, 20.56], [8.052, 0.969, 20.136], [1.505, 9.021, 14.725], [8.454, 4.71, 18.528], [9.761, 5.142, 16.284], [0.891, 6.869, 14.684], [5.918, 7.193, 18.645]]}, "structure_after_r2SCAN": {"cell_angstrom": [10.5, 10.5, 30.0], "elements": "O O O O O O O O O O Si O O Si O Si O Si Si Si O O Si O Si Si O O O O O O O O O Si Si Si Si O O O O Si Si Si Si O O O O O O Si O Si Si Si O Si Si O O O Si O O O O O O O O O Hf O O Hf O O O O Hf Hf O Hf Hf O O O O O O O Hf Hf Hf O O O Hf O O O O Hf O O O O O Hf Hf O O O O Hf O O O Hf Hf O O Hf Hf O O O Hf O Hf O O Hf Hf O Hf O Hf O O O Lu Lu Hg O O O Hg O O Hg O Lu Lu Hg O O O O", "tags": "111111010110011001101100110001111110100000001100101011010100010101000000212212122222111121121111122112211112221212222211212122112222211111212211111111111111111111", "positions_angstrom": [[2.333, 4.993, 12.444], [3.236, 7.134, 13.654], [10.132, 9.61, 11.372], [1.545, 0.42, 10.134], [9.944, 4.532, 11.403], [2.108, 4.671, 16.236], [4.453, 9.65, 7.209], [8.487, 0.205, 14.348], [8.537, 1.467, 6.761], [9.191, 6.979, 11.193], [2.659, 6.552, 12.252], [7.376, 3.233, 5.448], [0.946, 4.693, 7.45], [4.683, 3.617, 14.945], [5.678, 0.084, 11.01], [6.876, 3.673, 9.371], [5.668, 2.308, 6.973], [6.02, 9.261, 11.872], [1.46, 1.966, 10.625], [7.638, 4.477, 6.489], [7.548, 4.765, 10.394], [6.967, 2.121, 9.874], [7.037, 1.801, 6.233], [3.736, 7.984, 9.268], [9.988, 3.185, 12.334], [0.048, 10.289, 9.946], [4.227, 7.091, 6.862], [0.634, 2.072, 7.041], [2.06, 8.692, 7.343], [1.293, 7.439, 11.815], [6.062, 3.006, 14.389], [3.9, 6.432, 11.162], [7.579, 9.339, 12.288], [10.478, 2.005, 11.311], [4.59, 5.245, 14.97], [10.15, 5.696, 7.473], [10.249, 8.036, 11.83], [1.544, 3.213, 7.779], [5.978, 0.838, 9.62], [6.539, 0.26, 5.856], [0.088, 8.867, 9.175], [5.784, 6.479, 8.838], [7.687, 3.846, 7.987], [4.573, 2.698, 8.099], [4.674, 7.849, 17.572], [4.857, 7.138, 10.044], [0.469, 8.68, 7.593], [9.09, 5.178, 6.348], [5.941, 7.974, 10.884], [5.279, 3.87, 9.013], [4.015, 9.302, 17.989], [10.352, 9.984, 6.817], [2.564, 2.435, 11.7], [8.269, 9.264, 13.735], [9.738, 0.863, 8.948], [2.295, 3.468, 12.945], [5.798, 6.813, 7.231], [9.028, 5.499, 10.492], [4.536, 1.378, 9.055], [9.944, 0.983, 7.347], [3.575, 8.362, 7.679], [7.618, 8.286, 14.839], [6.461, 5.6, 6.402], [5.783, 0.517, 15.753], [6.073, 9.755, 7.072], [5.2, 8.963, 13.215], [9.519, 5.755, 8.967], [6.605, 8.215, 6.92], [3.15, 3.108, 7.438], [6.627, 10.364, 8.488], [1.504, 2.949, 9.367], [10.481, 7.232, 7.076], [4.322, 1.488, 22.638], [0.742, 3.284, 13.387], [0.82, 8.209, 24.028], [0.817, 9.463, 22.445], [7.592, 2.575, 16.746], [6.068, 5.624, 22.927], [1.138, 9.961, 18.711], [0.822, 6.738, 22.64], [6.068, 4.25, 24.398], [7.816, 9.465, 22.445], [9.569, 5.626, 22.928], [4.321, 2.957, 24.029], [0.386, 4.406, 18.377], [0.862, 4.652, 20.362], [7.862, 2.073, 14.685], [9.492, 5.449, 20.758], [7.819, 6.74, 22.638], [3.508, 6.675, 17.9], [3.379, 8.096, 20.124], [0.823, 4.212, 22.448], [6.57, 2.793, 20.029], [5.861, 0.27, 20.818], [1.934, 8.172, 18.586], [0.841, 1.066, 19.774], [4.223, 9.965, 20.01], [2.571, 1.81, 24.455], [2.569, 4.251, 24.406], [1.786, 7.93, 16.634], [7.671, 4.434, 20.327], [9.565, 1.811, 24.455], [2.571, 7.061, 24.456], [6.082, 5.596, 20.784], [4.168, 4.322, 19.139], [9.191, 6.652, 14.991], [9.45, 2.167, 19.03], [6.069, 9.501, 24.403], [7.82, 1.493, 22.629], [4.32, 6.74, 22.636], [9.766, 2.265, 15.459], [9.567, 0.375, 22.928], [4.353, 6.178, 19.866], [6.068, 7.059, 24.455], [9.569, 7.061, 24.454], [4.326, 9.464, 22.443], [4.317, 4.212, 22.447], [2.569, 0.375, 22.928], [1.913, 2.903, 19.962], [0.994, 1.979, 17.508], [0.818, 1.488, 22.645], [9.646, 6.063, 18.134], [4.321, 8.209, 24.027], [9.767, 0.372, 20.787], [2.57, 9.502, 24.397], [7.819, 2.959, 24.024], [5.834, 1.627, 17.325], [7.104, 0.241, 18.31], [7.82, 4.217, 22.442], [6.074, 1.808, 24.452], [7.819, 8.21, 24.029], [9.568, 4.253, 24.399], [6.072, 0.372, 22.927], [2.702, 0.522, 20.74], [4.827, 7.78, 15.969], [9.602, 3.226, 17.127], [2.629, 6.357, 15.609], [7.68, 5.874, 14.099], [0.819, 2.961, 24.032], [9.413, 2.972, 20.26], [2.57, 5.623, 22.932], [9.564, 9.502, 24.4], [4.373, 1.385, 18.765], [2.557, 5.576, 20.804], [2.684, 3.416, 17.763], [5.806, 6.961, 14.247], [7.976, 9.166, 17.472], [3.383, 3.078, 14.061], [9.081, 7.58, 16.894], [8.603, 2.868, 13.026], [1.293, 0.808, 15.763], [0.613, 6.872, 19.223], [9.666, 8.329, 13.401], [4.025, 10.163, 14.922], [4.452, 2.974, 16.46], [4.359, 2.689, 20.51], [7.81, 1.016, 20.226], [1.524, 8.926, 14.487], [8.132, 4.85, 18.462], [9.571, 5.109, 16.293], [0.764, 6.713, 14.63], [5.774, 7.425, 18.665]]}, "run_times": ["melt and quench of 2 cells with the learned potential PET-MAD, 64 runs (162 atoms): 2,402 to 5,779 s each on 4 vCPUs (AMD EPYC, Intel Xeon).", "r²SCAN relaxation, 122 runs (162 atoms): 155 to 1,559 s each on 16 vCPUs (AMD EPYC, Intel Xeon).", "HSE06 single point, 3 runs (162 atoms): 502 to 911 s each on 16 vCPUs (AMD EPYC, Intel Xeon)."]}